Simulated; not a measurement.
{"formula": "Nb6MnFe", "space_group": "I4/mmm", "property": "orbital make-up of the electronic states", "method": {"name": "r²SCAN, with Löwdin's projections of the states", "program": "our DFT code", "known_error": "In our tests on 61 crystals, our DFT code and VASP agreed within 0.05 eV on a centre and 1 point on a share nine times in ten, but another choice of orbitals often changes a share by 10 to 60% of itself, and typically moves a centre by 0.1 eV, or by 0.3 for an early metal's d and 0.7 for a metal's p."}, "notes": ["Our DFT code projects the states on free atoms' orbitals, made orthogonal by Löwdin's method, and our own script averages over energy, so counts and shares are approximate.", "A shell's centre is the mean energy of the middle 80% of its filled states, over all its element's atoms, and its marks are the means around their 10% and 90% points. Its count includes its share of the bonds, so a formally empty shell has one too.", "Energies are from the Fermi level, and states are counted down to −12 eV, or −17 for Nb 4d. A shell may have gaps between its marks, so its centre is a mean and needn't be a level. Weight in a distant band can pull a mark far out, and the centre too.", "Densities of states are of both spins, and are converged to about 5%, except beside narrow peaks and in dips. Those at the Fermi level are averaged over about 0.1 eV, so beside a steep edge they take in its tail.", "The rest of the states lies in shells that aren't named, such as most elements' outer s, or in no orbital, as between the atoms. Most metals' empty p shells aren't projected on, so their neighbours' counts and shares take in part of that weight.", "The remaining notes are on the crystal's structure and ground state.", "r²SCAN puts the magnetic metals Cr, Fe and Co too low in energy beside many of their compounds, so one that has been made can seem unstable, most of all where that element is among its competing phases.", "r²SCAN can give a metal moments that are too large, or that the real one lacks, and can choose the wrong order."], "structure": {"cell": {"a": 4.568, "c": 12.764}, "sites": [["Nb", "4e", 0, 0, 0.2475], ["Nb", "8g", 0, 0.5, 0.1205], ["Mn", "2a", 0, 0, 0], ["Fe", "2b", 0, 0, 0.5]], "relaxed_in": "r²SCAN", "starting_structure": "a calculated one from the Alexandria database"}, "values": {"filled_shells": {"Nb 4d": {"electrons_per_atom": 4.3, "centre_eV": -1.94, "lower_mark_eV": -3.7, "upper_mark_eV": -0.5}, "Mn 3d": {"electrons_per_atom": 5.7, "centre_eV": -2.23, "lower_mark_eV": -3.5, "upper_mark_eV": -0.5}, "Fe 3d": {"electrons_per_atom": 6.7, "centre_eV": -2.35, "lower_mark_eV": -3.7, "upper_mark_eV": -0.7}}, "states_at_the_fermi_level_per_eV_per_atom": 0.9, "mean_states_per_eV_per_atom_in_ranges_from_the_fermi_level": {"−1.5 to 0 eV": 1.28, "−0.3 to 0 eV": 1.05, "0 to 0.3 eV": 0.78, "0 to 1.5 eV": 0.75}, "shares_at_the_fermi_level_percent": {"Nb 4d": 64, "Mn 3d": 12, "Fe 3d": 9, "the rest": 15}, "states_at_the_fermi_level_per_eV_per_atom_of_its_element": {"Nb 4d": 0.77, "Mn 3d": 0.89, "Fe 3d": 0.67}}, "ground_state": {"method": "r²SCAN", "program": "our DFT code", "energy_above_hull_meV_per_atom": 73, "magnetic_order": "antiferromagnetic"}, "notes_on_the_results": {"notes": ["Within 1.5 eV of the Fermi level the density of states, per eV and atom and averaged over about 0.1 eV, is highest (1.45) at the lower end of that range. Within 1.5 eV of the Fermi level it is lowest (0.55) at +1.25 eV."]}, "run_times": {"this_property": ["Our DFT code, r²SCAN single point with density of states (16 atoms, 192 k-points, 1,350-point k-mesh for the density of states, spin-polarised): 51 s on 16 vCPUs (AMD EPYC)."]}}